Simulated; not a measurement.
{"title": "Selective deposition: a molecule's loss from a full layer of OctPO₃H₂ [octylphosphonic acid] on amorphous Si₃N₄ with 4.3 NH₂ and 4.3 NH per nm², by H₂ [hydrogen]", "notation": "A star marks what is bound to the surface. Where an atom or a bond is called the face's, it may be the layer's.", "scope": "Only a few sorts of loss were searched, and “the by-product” is whatever leaves the layer. No other isomer of what leaves was searched.", "series": [{"series": "Selective deposition: a molecule's loss from a layer of OctPO₃H₂ [octylphosphonic acid] on each surface, by H₂ [hydrogen]", "what_changes": "the surface"}, {"series": "Selective deposition: a molecule's loss from a layer of each inhibitor on amorphous Si₃N₄ with 4.3 NH₂ and 4.3 NH per nm², by H₂ [hydrogen]", "what_changes": "the inhibitor"}, {"series": "Selective deposition: a molecule's loss from a layer of OctPO₃H₂ [octylphosphonic acid] on amorphous Si₃N₄ with 4.3 NH₂ and 4.3 NH per nm², by each co-reactant", "what_changes": "the co-reactant"}], "method": {"slab": "The slab was cut from a glass that learned NEP potentials quenched from the melt, and that r²SCAN+rVV10 relaxed to zero stress. Its lower part is held, and the cut bonds there are capped with H. The learned PET-MAD-S 1.6 annealed both the glass and the slab's top, and r²SCAN+rVV10 then chose among several forms. It carries a layer of PC₈H₁₈O₃ from OctPO₃H₂, held by O–Si bonds, in place of some of the face's NH₂ (OctPO₃H₂ + NH₂* → PC₈H₁₈O₃* + NH₃), with 5 in the cell, or 4.3 per nm². Learned potentials proposed that packing, and it's full by our own criterion. For each sort of loss up to three molecules were tried, from the half that the potential finds better held (or the nearest pairs, for a disulfide), and the easiest is given. A weaker one may go sooner, and the last ones later. For this record DFT relaxed all but the 39 held atoms of the slab's 240 (Si₃₁P₅C₄₀H₁₀₈N₄₁O₁₅), in a periodic cell of 10.73 by 10.87 Å at 87° (1.16 nm²) that is 35 Å high.", "dft": "Plane-wave PAW DFT, with a cutoff of 540 eV (around which the plane waves fade out), the Γ point alone, Gaussian smearing of 0.01 eV and a dipole correction. Each gas is one molecule in a box, at the same cutoff. Structures were converged on r²SCAN+rVV10's own forces, to 0.03 eV/Å unless a doubt says otherwise, by our optimiser, in which a learned potential only chooses the next point. Each energy is then a single point with a search for lower electronic states, magnetic ones included. The values in HSE06-D3(BJ), optB88-vdW, rev-vdW-DF2 and ωB97M-V are such single points on r²SCAN+rVV10's structures, and not those methods' own minima or saddles.", "search_for_poses": "The bound state is the lowest unreacted one that the searches for reactions met, so only places near the reacting sites were tried.", "search_for_reactions": "The sorts of reaction were chosen by rule, from the molecule's groups and the face's sites. Each was searched with the potential PET-MAD (PET-MAD-S 1.6, learned from r²SCAN without spin), with D3(BJ) added, from many docked starts at a few sites of each kind, by climbing from half-made bonds and by driving them. DFT followed the likeliest paths of the likeliest sorts, going by their tops and by how firmly their products are held. A product is its own path's, and a lower one may lie at another site. A saddle has a negative curvature in DFT, and was followed down on both sides. No barrier was searched for between the gas, the bound state and a path's own start. A lower path, or another reaction altogether, may exist.", "warnings": "The optimiser's points go through the program's interface for dynamics, which can warn of a trajectory's energy whenever the search jumps to an unrelated structure. A real change of electronic state at a given structure shows against its single point, and is then listed as a doubt.", "states": "All of these are r²SCAN+rVV10's, unless a key names another method. An atom's number is its place in the cell, and a bonded neighbour is any atom within about 1.3 times the sum of the covalent radii, which at a saddle can be a mere contact. Energies count from the surface before the step, with any arriving gas far away. An imaginary wavenumber is from DFT's curvature along a direction that the optimiser's model gave, so its size is a lower limit. A slab's gap and edges are those of the whole thin slab at its k-points, surface states and underside included, so they aren't the material's own. Where a molecule has no bound empty level, its LUMO is a state of its box. The dipole is the whole cell's, and is positive where its positive end is on top. Lists of vibrations hold the other atoms still, and so can give a smaller imaginary one. Positions are those of the molecule and the atoms that hold it, with the vacuum along +z."}, "known_errors": ["This method's transition states missed our check against measurements: r²SCAN+rVV10 put 18 of 19, mostly of small molecules on silicon and metals, lower against the gas than experiments do, and was off by 0.38 eV on average (76% of their mean size, or 3.7 decades in a rate at 250 °C), and rev-vdW-DF2 by 0.30 eV (59%). A second check judged r²SCAN+rVV10's mean errors by pass marks that we fixed beforehand. Its measurements are mostly of small molecules, and its desorptions mostly of weakly bound ones, near 200 K. The 55 free-energy barriers to desorption from metals were 22% off, mostly too high, which passes, but is no better than guessing one value for all (rev-vdW-DF2 was 30% off, mostly too low, and misses). Without Au and Ag r²SCAN+rVV10's error is 32%, which would miss. The 31 on bare oxides and graphite were 18% off, which passes (rev-vdW-DF2 was 29% off, and misses). The 20 prefactors of desorption were 1.5 decades off, mostly too high, which only just passes, but is no better than guessing one value for all. The 16 free-energy barriers to a first reaction on metals were 26% off, mostly too low, which misses (rev-vdW-DF2 was 26% off, mostly too low, and misses). The 14 free-energy barriers to a layer's decomposition on metals were 51% off, mostly too high, which misses, and is no better than guessing one value for all (rev-vdW-DF2 was 50% off, and misses). The worst was four times too high, in a perfect layer that left its fragments no free site, and 3 more layers gave no value. The 10 chances that a precursor reacts at a collision were 4.2 decades off, too high in 8, which misses, and is no better than guessing one value for all (rev-vdW-DF2 was 4.0 decades off, too high in 8, and misses). About half of those references are our estimates from the dose that saturates a face, whereas the calculation is for its best site. The 12 chances that H₂ or CH₄ reacts at a collision with a metal were 1.6 decades off, too high in 12, which passes (rev-vdW-DF2 was 1.0 decades off, too high in 10, and passes). The 43 full layers' densities were 27% off, which misses. On metals the outcome was right for 42 of 43 molecules that react on heating, and 18 of 27 that leave whole, which misses. Another 5 of its slowest cases hadn't ended. No rate was checked for a precursor of Mo, Ru or Hf, on a native oxide, or for any precursor on a layer.", "Outside the rates, energies are electronic ones, extrapolated to no smearing, with no zero-point, thermal or entropy terms and no spin–orbit coupling. They hold for this slab and coverage, and the slab's size wasn't varied for this case.", "The layer is one small, perfect patch, and its neighbours' rearranging adds noise to every energy. A molecule beside a gap, a step or an earlier loss may go much sooner. One that has made further bonds to the face or to its neighbours, which this layer leaves out, may go much later.", "These are calculated steps on ideal slabs, and no forecast of whether or where a film grows, even where the methods agree. A rule that we built on such steps called 22 of 50 published cases of selective deposition rightly (44%), where always saying “no selectivity” gets 25.", "The Si₃N₄ slab isn't in its lowest form. The values here count from the slab as it was prepared, unless they say otherwise."], "doubts": ["This is one patch of 1.2 nm² of one glass, whose sites differ from each other and from other patches'. Its top has tetrahedra that share an edge, which may be unusually reactive.", "Some of these results are doubtful; see the notes after them."], "reactions": [{"sort": "the group's replacement by the co-reactant", "equation": "C₈H₁₈O₃P* + H₂ → OctPO₃H₂ + H*", "reacting_bonds": {"where_the_path's_search_began": "at a Si atom bonded to three N and one O, for the first molecule that was tried", "bonds_to_form": ["H242–O222", "H241–Si64"], "bonds_to_break": ["H241–H242", "O222–Si64"]}, "outcome": "One saddle was found on the path.", "values": [{"quantity": "energy of the highest saddle, from the reactants apart", "eV": {"r²SCAN+rVV10": 2.6, "HSE06-D3(BJ)": 2.62, "optB88-vdW": 2.49, "rev-vdW-DF2": 2.45, "ωB97M-V": 2.72}, "agreement": "The slab's 5 methods with dispersion agree on the sign, and span 0.27 eV, or 10% of r²SCAN+rVV10's value."}, {"quantity": "largest rise to a saddle on the path itself", "definition": "The energy of the saddle less that of the path's start. That minimum lies above the reactants apart, so the rise from the gas is larger.", "eV": {"r²SCAN+rVV10": 2.35, "HSE06-D3(BJ)": 2.35, "optB88-vdW": 2.21, "rev-vdW-DF2": 2.13, "ωB97M-V": 2.53}, "agreement": "The slab's 5 methods with dispersion span 0.40 eV, or 17% of r²SCAN+rVV10's value."}, {"quantity": "reaction energy with all the products on the surface, from the reactants apart", "eV": {"r²SCAN+rVV10": 1.05, "HSE06-D3(BJ)": 1.01, "optB88-vdW": 0.94, "rev-vdW-DF2": 0.96, "ωB97M-V": 0.95}, "agreement": "The slab's 5 methods with dispersion agree on the sign, and span 0.11 eV, or 10% of r²SCAN+rVV10's value."}, {"quantity": "reaction energy with the by-product in the gas, from the reactants apart", "eV": {"r²SCAN+rVV10": 3.25, "HSE06-D3(BJ)": 3.2, "optB88-vdW": 3.64, "rev-vdW-DF2": 3.04, "ωB97M-V": 3.38}, "agreement": "The slab's 5 methods with dispersion agree on the sign, and span 0.60 eV, or 18% of r²SCAN+rVV10's value."}, {"quantity": "desorption energy of the by-product, which includes the surface's relaxation afterwards, with no barrier searched for", "eV": {"r²SCAN+rVV10": 2.2, "HSE06-D3(BJ)": 2.19, "optB88-vdW": 2.7, "rev-vdW-DF2": 2.08, "ωB97M-V": 2.42}, "agreement": "The slab's 5 methods with dispersion agree on the sign, and span 0.62 eV, or 28% of r²SCAN+rVV10's value."}], "states": [{"state": "the path's start", "is": "a minimum", "energy_eV": 0.25, "lengths_Å": {"H242–O222": 2.8, "H241–Si64": 2.97, "H241–H242": 0.74, "O222–Si64": 1.63}, "bonded_neighbours_Å": {"Si64": "O222 1.63, N65 1.68, N43 1.69, N55 1.71", "O222": "P219 1.59, Si64 1.63", "H241": "H242 0.74", "H242": "H241 0.74"}, "bader_charges_e": {"Si64": 3.27, "O222": -1.67, "H241": -0.07, "H242": 0.07, "sum over the atoms from the gas": 0.0}, "gap_eV": {"r²SCAN+rVV10": 4.07, "HSE06-D3(BJ)": 5.01}, "dipole_e_Å": -0.48}, {"state": "the saddle", "is": "a saddle", "energy_eV": 2.6, "lengths_Å": {"H242–O222": 1.27, "H241–Si64": 1.66, "H241–H242": 0.96, "O222–Si64": 2.12}, "angles_deg": {"H241–H242–O222": 155, "Si64–O222–H242": 56, "H242–H241–Si64": 79, "O222–Si64–H241": 69}, "imaginary_wavenumber_per_cm": 979, "bonded_neighbours_Å": {"Si64": "H241 1.66, H242 1.76, N65 1.68, N43 1.69, N55 1.72, O222 2.12", "O222": "P219 1.59, Si64 2.12", "H241": "H242 0.96, Si64 1.66", "H242": "H241 0.96, Si64 1.76"}, "bader_charges_e": {"Si64": 3.2, "O222": -1.5, "H241": -0.51, "H242": 0.39}, "gap_eV": {"r²SCAN+rVV10": 4.11, "HSE06-D3(BJ)": 5.05}, "dipole_e_Å": -0.55}, {"state": "the path's end", "is": "a minimum", "energy_eV": 1.05, "lengths_Å": {"H242–O222": 0.97, "H241–Si64": 1.46, "H241–H242": 2.39, "O222–Si64": 2.94}, "bonded_neighbours_Å": {"Si64": "H241 1.46, N43 1.69, N65 1.70, N55 1.73", "O222": "H242 0.97, P219 1.62", "H241": "Si64 1.46", "H242": "O222 0.97"}, "bader_charges_e": {"Si64": 3.14, "O222": -1.41, "H241": -0.7, "H242": 0.61}, "gap_eV": {"r²SCAN+rVV10": 4.05, "HSE06-D3(BJ)": 4.99}, "dipole_e_Å": -0.44}, {"state": "the surface after the step", "is": "a minimum", "lengths_Å": {"H241–Si64": 1.48}, "bonded_neighbours_Å": {"Si64": "H241 1.48, N65 1.69, N43 1.70, N55 1.72", "H241": "Si64 1.48"}, "bader_charges_e": {"Si64": 3.14, "H241": -0.7}, "gap_eV": {"r²SCAN+rVV10": 4.02, "HSE06-D3(BJ)": 4.96}, "band_edges_from_the_vacuum_eV": {"r²SCAN+rVV10": {"highest_filled": -5.95, "lowest_empty": -1.93}, "HSE06-D3(BJ)": {"highest_filled": -6.62, "lowest_empty": -1.66}}, "dipole_e_Å": -0.44}, {"state": "the leaving gas", "is": "a molecule of PC₈H₁₉O₃", "lengths_Å": {"H242–O222": 0.96}, "bonded_neighbours_Å": {"O222": "H242 0.96, P219 1.60", "H242": "O222 0.96"}, "bader_charges_e": {"O222": -1.4, "H242": 0.61}, "homo_lumo_gap_eV": {"r²SCAN+rVV10": 6.71, "HSE06-D3(BJ)": 7.25}}], "vibrations_at_its_top": {"method": "r²SCAN+rVV10, harmonic, with imaginary wavenumbers written as negative", "moving_atoms": "C8H21O4PSi", "zero_point_energy_less_the_reactants_eV": 0.14, "wavenumbers_per_cm": [3088, 3077, 3077, 3045, 3037, 3027, 3027, 3016, 3008, 3004, 2998, 2995, 2994, 2985, 2980, 2973, 2971, 2830, 2566, 2118, 1784, 1499, 1494, 1489, 1485, 1475, 1469, 1464, 1463, 1412, 1398, 1386, 1384, 1373, 1344, 1337, 1330, 1320, 1320, 1318, 1303, 1296, 1281, 1256, 1241, 1213, 1203, 1186, 1141, 1137, 1111, 1079, 1075, 1074, 1060, 1051, 1025, 1007, 1000, 976, 956, 926, 916, 901, 890, 862, 843, 782, 778, 741, 732, 722, 671, 646, 576, 549, 494, 477, 443, 423, 419, 359, 350, 323, 306, 277, 269, 266, 212, 190, 177, 168, 160, 148, 134, 126, 116, 99, 90, 78, 77, 60, 56, 44, -962]}, "positions_Å": {"the saddle": "N43 7.06 7.58 11.05; N55 8.91 8.84 12.30; Si64 7.87 7.49 12.53; N65 8.72 6.04 12.54; C211 9.64 13.16 24.76; C212 10.03 12.92 23.31; C213 9.05 12.02 22.58; C214 9.42 11.78 21.12; C215 8.50 10.79 20.42; C216 8.90 10.50 18.98; C217 7.98 9.49 18.31; C218 8.46 9.13 16.91; P219 7.33 8.05 16.06; O220 7.07 6.73 16.72; O221 6.00 8.85 15.82; O222 7.95 7.79 14.62; H223 8.64 13.61 24.82; H224 9.60 12.22 25.32; H225 10.34 13.82 25.27; H226 10.12 13.87 22.78; H227 11.03 12.46 23.27; H228 8.04 12.46 22.63; H229 8.98 11.06 23.10; H230 9.41 12.73 20.58; H231 10.45 11.41 21.07; H232 7.47 11.16 20.45; H233 8.49 9.85 20.99; H234 9.93 10.13 18.95; H235 8.89 11.43 18.39; H236 7.93 8.58 18.92; H237 6.97 9.90 18.27; H238 8.58 10.04 16.30; H239 9.44 8.65 16.94; H240 6.13 9.86 15.71; H241 6.50 6.90 13.27; H242 7.00 7.19 14.03", "the surface after the step": "N43 7.02 7.60 11.08; N55 8.94 8.87 12.34; Si64 7.87 7.54 12.55; N65 8.72 6.08 12.55; H241 7.05 7.61 13.78"}}], "rates": {"about": "Rates are by transition-state theory, from each named method's energies on r²SCAN+rVV10's structures, with a value for each temperature. The spread is the range of the methods' logarithms. rev-vdW-DF2 and optB88-vdW are close kin, so their agreement shows little. Gases are ideal, with their translation, rigid rotation, symmetry number and spin. Calculated vibrations are r²SCAN+rVV10's harmonic ones, of the whole molecule and of the surface's light atoms that it engages. A small imaginary one counts as real, and any under 50 cm⁻¹ is raised to that. Every site is taken to cover 0.2 nm², to match the calculated one, to ignore its neighbours and to trap each molecule that strikes it while it's empty. Desorption follows from that by detailed balance. “At once” marks a constant over kT/h, about 10¹³ s⁻¹, where this theory fails and no spread is given. A reaction's rate is how fast an unreacted site is converted for good, if that were its only reaction. A layer's group that leaves as a molecule counts as lost only once it's in the gas. The rate includes the wait for a molecule, so it can't exceed the collisions, and methods that all reach that limit may still differ on the barrier. Tunnelling, other conformers and a weakly bound molecule's free gliding are left out, so the spread isn't the whole error. These are single steps on an ideal face, and not rates of growth.", "celsius": [150, 250, 350, 450], "gas_pressure_Pa": 10, "log10_collisions_with_a_site_per_second": [5.3, 5.2, 5.2, 5.1], "reactions": [{"equation": "C₈H₁₈O₃P* + H₂ → OctPO₃H₂ + H*", "vibrations": "calculated", "log10_reverse_rate_constant_per_second": {"r²SCAN+rVV10": [-4.6, -1.3, 0.9, 2.5], "rev-vdW-DF2": [-3.9, -0.7, 1.4, 3.0], "optB88-vdW": [-4.6, -1.3, 0.9, 2.5], "HSE06-D3(BJ)": [-5.2, -1.8, 0.5, 2.2], "ωB97M-V": [-7.1, -3.4, -0.8, 1.0], "spread": [3.2, 2.7, 2.2, 2.0]}, "desorption_of_its_by_product": {"log10_prefactor_per_second_at_250_C": 20.8, "arrhenius_activation_energy_eV_at_250_C": {"r²SCAN+rVV10": 2.13, "rev-vdW-DF2": 2.01, "optB88-vdW": 2.63, "HSE06-D3(BJ)": 2.11, "ωB97M-V": 2.35}, "log10_rate_constant_per_second": {"r²SCAN+rVV10": [-4.6, 0.3, 3.6, 5.9], "rev-vdW-DF2": [-3.1, 1.5, 4.5, 6.8], "optB88-vdW": [-10.5, -4.5, -0.5, 2.4], "HSE06-D3(BJ)": [-4.4, 0.4, 3.7, 6.0], "ωB97M-V": [-7.2, -1.9, 1.8, 4.4], "spread": [7.4, 6.0, 5.0, 4.4]}}, "log10_chance_that_a_colliding_molecule_reacts_before_it_leaves": {"r²SCAN+rVV10": [-34.3, -27.9, -23.7, -20.7], "rev-vdW-DF2": [-32.3, -26.4, -22.5, -19.6], "optB88-vdW": [-38.8, -30.1, -24.3, -20.3], "HSE06-D3(BJ)": [-34.3, -28.0, -23.8, -20.8], "ωB97M-V": [-35.8, -29.0, -24.7, -21.5], "spread": [6.5, 3.7, 2.2, 1.9]}, "log10_rate_per_site_per_second": {"r²SCAN+rVV10": [-29.1, -22.7, -18.5, -15.5], "rev-vdW-DF2": [-27.1, -21.2, -17.3, -14.5], "optB88-vdW": [-33.5, -24.9, -19.1, -15.1], "HSE06-D3(BJ)": [-29.0, -22.8, -18.6, -15.6], "ωB97M-V": [-30.6, -23.8, -19.5, -16.3], "spread": [6.4, 3.7, 2.2, 1.8]}}]}, "notes_on_the_results": {"doubts": ["The layer is crowded, in that its weakest molecule gains 0.5 eV less than a lone one in r²SCAN+rVV10. Any one molecule's loss can relieve that, so a fast loss may only thin the layer.", "No bound state of the whole molecule was found."]}, "run_times": ["r²SCAN+rVV10 relaxation, with the learned potential PET-MAD choosing the steps, 5 runs (211 to 242 atoms): 72 to 361 s each on 16 vCPUs (AMD EPYC, Intel Xeon).", "r²SCAN+rVV10 single point, with a search for lower electronic states, 8 runs (211 to 242 atoms): 83 to 334 s each on 16 vCPUs (AMD EPYC, Intel Xeon).", "r²SCAN+rVV10 relaxation of a molecule in the DFT code, with the learned potential PET-MAD choosing the steps (2 atoms): 13 s on 8 vCPUs (AMD EPYC).", "r²SCAN+rVV10 single point of a molecule in the DFT code, with a search for lower electronic states (2 atoms): 18 s on 8 vCPUs (AMD EPYC).", "search for the step's paths with the learned potential PET-MAD and D3(BJ) (242 atoms): 5,836 s on 32 vCPUs (Intel Xeon).", "r²SCAN+rVV10 search for saddles and their ends in the DFT code, with the learned potential PET-MAD choosing the steps (242 atoms): 3,294 s on 16 vCPUs (Intel Xeon).", "r²SCAN+rVV10 relaxation of a molecule in the DFT code, with the learned potential PET-MAD choosing the steps (31 atoms): 45 s on 16 vCPUs (AMD EPYC).", "r²SCAN+rVV10 single point of a molecule in the DFT code, with a search for lower electronic states (31 atoms): 58 s on 16 vCPUs (AMD EPYC).", "anneals by molecular dynamics, and relaxations with a learned potential, and not DFT (211 atoms): 70 s on one shared H100.", "rev-vdW-DF2 single point of a molecule in the DFT code, with a search for lower electronic states (2 atoms): 10 s on 8 vCPUs (AMD EPYC).", "optB88-vdW single point of a molecule in the DFT code, with a search for lower electronic states (2 atoms): 10 s on 8 vCPUs (AMD EPYC).", "HSE06-D3(BJ) single point of a molecule in the DFT code, with a search for lower electronic states (2 atoms): 9 s on 8 vCPUs (AMD EPYC).", "ωB97M-V single point of a molecule in the DFT code, with a search for lower electronic states (2 atoms): 25 s on 8 vCPUs (AMD EPYC).", "rev-vdW-DF2 single point of a molecule in the DFT code, with a search for lower electronic states (31 atoms): 45 s on 16 vCPUs (Intel Xeon).", "optB88-vdW single point of a molecule in the DFT code, with a search for lower electronic states (31 atoms): 120 s on 16 vCPUs (Intel Xeon).", "HSE06-D3(BJ) single point of a molecule in the DFT code, with a search for lower electronic states (31 atoms): 116 s on 16 vCPUs (Intel Xeon).", "ωB97M-V single point of a molecule in the DFT code, with a search for lower electronic states (31 atoms): 324 s on 16 vCPUs (Intel Xeon).", "rev-vdW-DF2 single point, with a search for lower electronic states (240 atoms): 86 s on 16 vCPUs (AMD EPYC).", "optB88-vdW single point, with a search for lower electronic states (240 atoms): 125 s on 16 vCPUs (Intel Xeon).", "HSE06-D3(BJ) single point, with a search for lower electronic states (240 atoms): 526 s on 16 vCPUs (Intel Xeon).", "ωB97M-V single point, with a search for lower electronic states (240 atoms): 1,468 s on 16 vCPUs (Intel Xeon).", "rev-vdW-DF2 single points on 4 structures in the DFT code, with a search for lower electronic states (242 atoms): 501 s on 16 vCPUs (AMD EPYC).", "optB88-vdW single points on 4 structures in the DFT code, with a search for lower electronic states (242 atoms): 373 s on 16 vCPUs (Intel Xeon).", "HSE06-D3(BJ) single points on 4 structures in the DFT code, with a search for lower electronic states (242 atoms): 2,647 s on 16 vCPUs (Intel Xeon).", "ωB97M-V single points on 4 structures in the DFT code, with a search for lower electronic states (242 atoms): 5,622 s on 16 vCPUs (Intel Xeon).", "r²SCAN+rVV10 force constants by finite differences in the DFT code, 14 runs (31 to 242 atoms): 396 to 3,071 s each on 16 vCPUs (AMD EPYC, Intel Xeon).", "r²SCAN+rVV10 force constants by finite differences in the DFT code (2 atoms): 25 s on 8 vCPUs (AMD EPYC)."]}